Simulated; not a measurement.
{"formula": "PtSnSb", "space_group": "P2_1/c", "property": "Bader charges", "method": {"name": "r²SCAN, with Bader's analysis of the density", "program": "our DFT code", "known_error": "In our tests on over 100 crystals, our DFT code's and VASP's mean charges of an element differed by 0.01 e in the median, and by about 0.3 e at most, in perchlorates, where our DFT code's match a calculation with all the electrons."}, "notes": ["A Bader charge is not an oxidation state: in a salt it's usually smaller, and in an alloy it also counts how the atoms share the space.", "Our own script averages the atoms' charges, and gives any maximum of the density on a bond between two like atoms of a non-metal or metalloid to those atoms.", "Electrons between the atoms, as in an electride, count as an atom's unless the density has a maximum there.", "The values leave out spin–orbit coupling."], "structure": {"cell": {"a": 6.68, "b": 6.737, "c": 6.692, "beta": 110.29}, "sites": [["Pt", "4e", 0.2441, 0.0015, 0.2467], ["Sn", "4e", 0.3529, 0.6429, 0.1451], ["Sb", "4e", 0.1539, 0.1344, 0.8473]], "relaxed_in": "r²SCAN", "starting_structure": "a calculated one from the Alexandria database"}, "values": {"mean_charges_e": {"Pt": -1.06, "Sn": 0.7, "Sb": 0.35}, "mean_basin_volumes_Å3": {"Pt": 23.9, "Sn": 21.8, "Sb": 24.8}}, "ground_state": {"method": "r²SCAN", "program": "our DFT code", "energy_above_hull_meV_per_atom": 0, "magnetic_order": "none"}, "run_times": {"this_property": ["Our DFT code, r²SCAN single point with Bader charges (12 atoms, 336 k-points): 21 s on 16 vCPUs (AMD EPYC)."]}}